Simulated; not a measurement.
{"material": "amorphous Ge₃₉Ga₃₀Se₃₁", "family": "selector and phase-change alloys", "design": {"base": "Ge", "second": "Se", "second_percent": 31, "third": "Ga", "third_percent": 30, "fourth": null, "fourth_percent": 0}, "nominal_atomic_percent": {"Ga": 30.0, "Ge": 39.0, "Se": 31.0}, "method": "One cell of this glass, which learned potentials quenched from the melt and DFT then relaxed. One cell's values scatter about the glass's. The melts were cooled under a load, which was chosen to bring six trial glasses near their measured densities. So fast a quench leaves more disorder than a real glass has, and the composition may really crystallise or unmix. VASP then calculated the cells in r²SCAN+rVV10 at one k-point, without spin. A cell counts as relaxed if no force is over 0.15 eV/Å. A learned potential proposes how the ions follow a strain or a field, and directions in which it slides are pinned. That can leave one cell's modulus a fifth too high. The moduli are Voigt's averages, an upper bound. Neighbours are counted within 0.4 Å of the sum of their covalent radii but not across four-membered rings, and their means are over the atoms. The mean bond length averages each kind of bond's median. The formation energy is from the elements' crystals and molecules, whose runs had their own cutoff and k-meshes, with no correction. The electrons' responses are plain r²SCAN's. The spectrum is of independent electrons on a finer mesh, with the empty bands raised by HSE06's shift. Tauc's line is fitted where α is 100,000 to 400,000 per cm. The index is at 1550 nm, from that spectrum alone. The index leaves out the defects' absorption, below the Tauc gap or under 0.25 eV in r²SCAN. A nearly gapless cell's index can be a fifth from the others'.", "check_against_measurements": {"summary": "Against measurements on chalcogenide films and glasses, this method's mean error, and its root-mean-square error in a change, were: density 3% low and 4% (32 cases, and 1 with no value); Young's modulus 14% low and 20% (32 cases); index 7% high and 11% (18 cases); dielectric constant κ 4% high and 24% (8 cases, and 2 with no value); Tauc gap 22% low and 29% (27 cases). Over amorphous materials of all sorts, they were 1% high and 2% for 50 bond lengths, and 1% high and 13% for 53 coordination numbers. Between like materials the Tauc gap did no better than predicting no change. There were too few cases to judge dielectric constant κ. No formation energy or thermal conductivity was compared.", "properties": {"density": {"bar": "met", "least_change_taken_as_resolved": "10%"}, "Young's modulus": {"bar": "missed, with an error in a change of 20%, against a bar of 13% and 44% for predicting no change", "least_change_taken_as_resolved": "22%"}, "refractive index": {"bar": "missed, with an error in a change of 11%, against a bar of 3.5% and 22% for predicting no change", "least_change_taken_as_resolved": "13%"}, "mean bond length": {"bar": "missed, with an error in a change of 2.7% among films, against a bar of 2% and 22% for predicting no change", "least_change_taken_as_resolved": "4%"}, "mean coordination number": {"bar": "missed, with an error in a change of 13% (15% among films), against a bar of 10% and 69% for predicting no change", "least_change_taken_as_resolved": "17%"}}, "failed": {"Tauc gap, between like materials": "an error in a change of 29%, against a bar of 9% and 24% for predicting no change"}}, "atoms_in_the_cell": {"Ga": 30, "Ge": 39, "Se": 31}, "density_g_per_cm3": 5.058, "youngs_modulus_gpa": 64.867, "mean_coordination": 3.7, "mean_bond_length_angstrom": 2.474, "formation_energy_ev_per_atom": -0.22, "bulk_modulus_gpa": 45.27, "shear_modulus_gpa": 25.717, "failures": [], "structure_from_the_learned_potential": {"cubic_cell_side_angstrom": 13.47, "positions_angstrom": {"Ga": [[0.713, 0.059, 4.364], [1.239, 4.951, 10.886], [10.377, 11.279, 1.785], [5.452, 7.284, 6.795], [7.319, 7.488, 11.164], [7.146, 4.045, 8.708], [13.038, 8.456, 2.452], [11.387, 2.623, 0.565], [9.381, 12.258, 7.793], [5.576, 12.78, 6.193], [3.395, 10.745, 6.384], [1.245, 6.039, 4.137], [11.392, 9.624, 5.554], [9.881, 5.775, 5.068], [0.849, 1.593, 9.553], [13.377, 11.589, 7.991], [11.957, 3.853, 11.986], [5.873, 0.585, 1.234], [2.389, 2.078, 1.493], [4.275, 2.878, 11.481], [0.418, 12.411, 0.359], [8.065, 12.605, 12.063], [5.818, 10.399, 13.446], [4.132, 7.685, 1.648], [2.037, 8.034, 8.557], [5.401, 10.479, 9.717], [3.14, 4.028, 8.047], [11.497, 12.748, 11.049], [6.439, 10.343, 4.001], [9.35, 5.046, 9.108]], "Ge": [[9.714, 10.119, 9.203], [9.205, 10.68, 13.125], [7.733, 7.272, 1.639], [11.026, 3.706, 4.348], [7.671, 3.521, 2.737], [8.857, 1.139, 6.708], [3.461, 3.194, 5.829], [7.666, 11.492, 5.94], [11.12, 8.569, 7.776], [9.922, 2.457, 2.514], [8.404, 3.773, 12.404], [11.103, 2.052, 6.144], [7.618, 8.794, 13.186], [5.679, 2.145, 3.063], [3.538, 5.104, 4.371], [3.619, 8.826, 10.259], [3.538, 5.198, 12.041], [7.466, 9.189, 9.428], [0.281, 12.755, 10.062], [9.758, 7.278, 3.06], [10.672, 6.204, 7.393], [7.074, 2.9, 6.572], [4.652, 5.389, 0.747], [2.092, 9.513, 12.057], [7.685, 4.653, 4.923], [11.46, 11.867, 6.528], [4.938, 6.806, 10.834], [1.584, 7.04, 12.806], [12.539, 2.787, 8.076], [13.406, 3.944, 3.825], [1.868, 12.008, 11.848], [3.914, 3.73, 2.402], [7.132, 5.006, 0.805], [1.444, 5.656, 8.607], [10.197, 0.012, 3.085], [11.843, 0.096, 4.898], [5.288, 1.645, 5.455], [5.73, 6.138, 4.728], [5.981, 8.032, 3.196]], "Se": [[10.882, 3.183, 9.852], [0.223, 3.324, 1.489], [11.493, 6.976, 1.463], [7.894, 1.059, 0.039], [8.237, 0.057, 4.55], [5.685, 12.046, 11.611], [12.872, 6.271, 11.921], [3.236, 8.36, 6.424], [3.536, 9.834, 0.606], [12.814, 10.831, 2.021], [3.336, 1.969, 9.338], [5.116, 5.598, 8.631], [1.249, 11.632, 5.92], [13.449, 8.219, 4.8], [6.681, 11.733, 1.828], [6.668, 2.839, 10.772], [9.231, 6.038, 11.305], [9.744, 9.622, 3.736], [1.909, 13.296, 2.277], [4.319, 11.548, 4.356], [1.629, 7.154, 1.887], [13.33, 9.196, 8.76], [0.709, 2.752, 11.703], [11.714, 0.152, 13.415], [10.926, 10.275, 11.384], [3.808, 1.073, 13.14], [12.959, 5.081, 7.23], [7.5, 8.45, 7.151], [9.331, 0.043, 10.171], [1.203, 2.336, 5.334], [4.245, 12.049, 8.211]]}}, "structure_relaxed_by_dft": {"cubic_cell_side_angstrom": 13.426, "positions_angstrom": {"Ga": [[0.702, 0.044, 4.396], [1.156, 4.945, 10.868], [10.359, 11.268, 1.794], [5.483, 7.231, 6.762], [7.395, 7.488, 11.099], [7.139, 3.989, 8.713], [12.998, 8.39, 2.4], [11.298, 2.649, 0.573], [9.229, 12.249, 7.817], [5.415, 12.751, 6.104], [3.358, 10.629, 6.273], [1.219, 6.03, 4.122], [11.276, 9.649, 5.594], [9.826, 5.819, 5.08], [0.893, 1.642, 9.508], [13.37, 11.551, 7.991], [11.84, 3.857, 11.945], [5.855, 0.517, 1.281], [2.329, 2.073, 1.477], [4.167, 2.853, 11.452], [0.384, 12.386, 0.444], [8.056, 12.57, 12.042], [5.849, 10.339, 13.402], [4.125, 7.653, 1.696], [2.077, 8.036, 8.527], [5.457, 10.5, 9.638], [3.149, 4.052, 8.022], [11.494, 12.728, 11.001], [6.457, 10.295, 4.02], [9.339, 4.969, 9.092]], "Ge": [[9.818, 10.058, 9.154], [9.223, 10.655, 13.079], [7.714, 7.246, 1.626], [10.941, 3.767, 4.317], [7.615, 3.493, 2.728], [8.862, 1.162, 6.675], [3.383, 3.215, 5.817], [7.56, 11.527, 5.989], [11.147, 8.472, 7.728], [9.862, 2.435, 2.529], [8.366, 3.682, 12.398], [11.078, 2.126, 6.133], [7.653, 8.76, 13.125], [5.59, 2.158, 3.032], [3.488, 5.095, 4.329], [3.726, 8.807, 10.179], [3.552, 5.213, 12.001], [7.505, 9.194, 9.306], [0.335, 12.768, 10.032], [9.698, 7.297, 3.086], [10.673, 6.108, 7.389], [7.0, 2.851, 6.565], [4.672, 5.394, 0.76], [2.233, 9.517, 11.995], [7.686, 4.592, 4.934], [11.421, 11.885, 6.598], [4.997, 6.757, 10.771], [1.531, 7.013, 12.679], [12.562, 2.78, 8.042], [13.352, 3.944, 3.823], [1.822, 11.981, 11.881], [3.845, 3.735, 2.347], [7.133, 4.967, 0.788], [1.488, 5.677, 8.621], [10.148, 0.007, 3.084], [11.779, 0.149, 4.89], [5.194, 1.66, 5.411], [5.711, 6.043, 4.711], [5.984, 7.97, 3.225]], "Se": [[10.881, 3.112, 9.785], [0.179, 3.299, 1.49], [11.382, 6.954, 1.44], [7.863, 1.071, 0.08], [8.184, 0.089, 4.543], [5.688, 12.011, 11.573], [12.728, 6.301, 11.85], [3.242, 8.251, 6.365], [3.566, 9.824, 0.639], [12.794, 10.795, 2.09], [3.36, 1.973, 9.273], [5.161, 5.555, 8.584], [1.188, 11.522, 5.872], [0.02, 8.157, 4.749], [6.752, 11.664, 1.843], [6.57, 2.84, 10.79], [9.265, 5.994, 11.291], [9.678, 9.654, 3.726], [1.907, 13.245, 2.307], [4.267, 11.42, 4.229], [1.607, 7.092, 1.794], [13.307, 9.155, 8.772], [0.687, 2.754, 11.686], [11.668, 0.17, 13.356], [10.979, 10.239, 11.362], [3.659, 1.026, 13.045], [12.985, 5.085, 7.205], [7.528, 8.434, 7.02], [9.288, 0.048, 10.136], [1.139, 2.314, 5.405], [4.145, 11.965, 8.123]]}}, "run_times": ["melt and quench on a learned NEP in LAMMPS, and an anneal on PET-MAD-S 1.6, 6 runs (100 atoms): 804 to 1,314 s each on 4 vCPUs (AMD EPYC, Intel Xeon).", "r²SCAN+rVV10 relaxation in VASP, 6 runs (100 atoms): 264 to 825 s each on 16 vCPUs (AMD EPYC, Intel Xeon).", "r²SCAN response to a field in VASP, 4 runs (100 atoms): 1,458 to 2,133 s each on 16 vCPUs (AMD EPYC, Intel Xeon).", "r²SCAN+rVV10 force constants in VASP, 4 runs (100 atoms): 393 to 567 s each on 16 vCPUs (AMD EPYC, Intel Xeon).", "r²SCAN+rVV10 elastic constants in VASP, 6 runs (100 atoms): 512 to 1,207 s each on 16 vCPUs (AMD EPYC, Intel Xeon).", "HSE06 levels in VASP, 4 runs (100 atoms): 103 to 182 s each on 16 vCPUs (AMD EPYC, Intel Xeon).", "r²SCAN optical spectrum in VASP, 4 runs (100 atoms): 300 to 779 s each on 16 vCPUs (AMD EPYC, Intel Xeon)."]}